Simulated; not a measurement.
{"material": "amorphous AlGaO₃ on Ge", "family": "amorphous insulators on silicon, germanium and other cubic channels", "design": {"channel": "Ge", "host": "Al", "guest": "Ga", "share": 0.5, "nitrogen": 0}, "what": "one cell of amorphous AlGaO₃", "formula": "Al25Ga25O75", "method": "Quenched from the melt with the learned potential PET-MAD, which also gave the vibrations, and relaxed with its cell in r²SCAN (our DFT code). The gap with vibrations is from one snapshot, so its difference from the gap at rest is noisy. A gap is at Γ. It passes over one filled level for every 20 anions, and up to as many empty ones that are spread over fewer than ten atoms. The optical permittivity is from r²SCAN in VASP.", "check_against_measurements": {"summary": "This method failed its check, against internal photoemission from one group on 12 channels and photoemission from seven groups on silicon. Between channels, a change in the insulator's conduction edge over the channel's valence edge was 0.68 eV off (root mean square), where 0.5 was allowed and predicting no change gives 0.70. A change of insulator was 0.69 eV off for electrons, against 0.64, and 0.87 for holes, against 0.92. Without silica, both were about twice as far off as predicting no change. Against internal photoemission, the conduction edges of insulators other than silica lay 0.5 eV too low on silicon, on average, and 0.5 eV too high on germanium. Barriers for holes were 0.7 eV too high on average, and Al₂O₃'s and HfO₂'s on silicon 0.9 to 2.3 eV too high. Nine of the alloy channels weren't compared, SiGe among them. The channel's gap, which the barrier for electrons subtracts, is unchecked, as are the density, the permittivity and the bonds.", "properties": {}}, "caveats": ["By our own rule, a cell is partly crystallised if its cations' strongest Bragg peak is over half a perfect crystal's. Glassy ones have 0.15 to 0.4 of it, and some lie between.", "The hybrid's gaps of these glasses can miss those of real films by about 2 eV either way. Silica's is 9.9 eV against a measured 8.9 (Afanas'ev and Stesmans, 2000)."], "quench_ps": 14.7, "partly_crystallised": false, "density_g_cm3": 3.503, "optical_permittivity_zz": 2.712, "gap_ev": {"r2scan": 3.258, "hse06": 4.384, "dielectric_dependent_pbe0": 6.306, "dielectric_dependent_pbe0_with_vibrations": 6.24}, "cations": {"Al": {"anions_around": 4.12, "median_bond_angstrom": 1.776}, "Ga": {"anions_around": 4.32, "median_bond_angstrom": 1.88}}, "largest_force_left_ev_angstrom": 0.044, "structure_from_learned_potential": {"lattice_angstrom": [[11.979, 0.0, 0.0], [0.0, 11.979, 0.0], [0.0, 0.0, 11.979]], "sites_fractional": [["Al", 0.5326, 0.1064, 0.3544], ["O", 0.6945, 0.2277, 0.8125], ["O", 0.623, 0.5742, 0.8127], ["O", 0.6214, 0.1132, 0.4734], ["Al", 0.5673, 0.6931, 0.7563], ["O", 0.0408, 0.7943, 0.2441], ["O", 0.7933, 0.2609, 0.5467], ["Al", 0.5424, 0.5835, 0.1731], ["O", 0.8392, 0.0567, 0.4294], ["Ga", 0.6542, 0.1292, 0.9188], ["Ga", 0.3147, 0.5846, 0.7198], ["O", 0.0495, 0.6936, 0.4603], ["O", 0.2418, 0.1816, 0.2417], ["Al", 0.5373, 0.2912, 0.1441], ["O", 0.1794, 0.3579, 0.8394], ["Ga", 0.1609, 0.942, 0.6058], ["O", 0.8517, 0.8352, 0.5506], ["O", 0.8588, 0.9039, 0.8082], ["O", 0.2417, 0.6498, 0.5987], ["O", 0.6314, 0.9875, 0.8444], ["O", 0.0519, 0.1204, 0.0967], ["Al", 0.9843, 0.0498, 0.4391], ["O", 0.1771, 0.9167, 0.045], ["Ga", 0.3342, 0.9202, 0.0361], ["O", 0.3957, 0.5914, 0.1778], ["Al", 0.9394, 0.2976, 0.5358], ["O", 0.6757, 0.4513, 0.3736], ["O", 0.732, 0.2305, 0.3067], ["Ga", 0.7874, 0.2488, 0.1588], ["O", 0.2508, 0.4303, 0.2136], ["Al", 0.7237, 0.9193, 0.7503], ["Ga", 0.9785, 0.6721, 0.3243], ["O", 0.8107, 0.1094, 0.9581], ["Al", 0.9717, 0.3944, 0.2827], ["Al", 0.1052, 0.8993, 0.3307], ["O", 0.3092, 0.51, 0.0058], ["Ga", 0.0586, 0.6554, 0.812], ["Al", 0.2531, 0.3892, 0.548], ["O", 0.931, 0.8908, 0.0604], ["O", 0.33, 0.4385, 0.6761], ["Al", 0.56, 0.9835, 0.5412], ["Ga", 0.0296, 0.374, 0.7916], ["Ga", 0.7034, 0.5848, 0.938], ["O", 0.4344, 0.6792, 0.6826], ["O", 0.0188, 0.6477, 0.6646], ["Al", 0.1513, 0.1579, 0.584], ["O", 0.2218, 0.0638, 0.5009], ["Al", 0.0959, 0.1548, 0.2306], ["O", 0.1332, 0.4633, 0.5211], ["Ga", 0.7501, 0.3349, 0.4166], ["O", 0.0473, 0.0398, 0.3067], ["O", 0.0567, 0.8652, 0.6938], ["O", 0.1686, 0.6705, 0.1015], ["O", 0.8976, 0.3549, 0.158], ["Ga", 0.0701, 0.8026, 0.0787], ["O", 0.627, 0.0332, 0.2618], ["Ga", 0.4908, 0.9281, 0.802], ["O", 0.3832, 0.2248, 0.8186], ["Al", 0.2933, 0.3132, 0.7561], ["O", 0.6125, 0.8637, 0.4634], ["O", 0.0298, 0.0402, 0.9043], ["O", 0.9815, 0.3467, 0.6591], ["Al", 0.3534, 0.7419, 0.5669], ["O", 0.3966, 0.7848, 0.0381], ["Al", 0.7593, 0.0832, 0.307], ["O", 0.9071, 0.3747, 0.4117], ["Ga", 0.7626, 0.1125, 0.5665], ["Al", 0.5947, 0.7764, 0.9929], ["O", 0.0243, 0.1774, 0.5055], ["O", 0.4468, 0.0136, 0.4292], ["O", 0.6039, 0.6528, 0.2853], ["O", 0.4756, 0.9419, 0.6542], ["O", 0.9367, 0.3065, 0.8967], ["O", 0.8363, 0.6428, 0.3316], ["O", 0.2456, 0.9061, 0.3248], ["O", 0.5216, 0.1179, 0.0014], ["O", 0.3981, 0.0116, 0.1468], ["O", 0.0801, 0.4469, 0.05], ["O", 0.0206, 0.5124, 0.8609], ["O", 0.74, 0.7439, 0.9421], ["O", 0.3765, 0.9821, 0.8921], ["Ga", 0.9288, 0.4236, 0.0074], ["Ga", 0.872, 0.8167, 0.9352], ["O", 0.6175, 0.8907, 0.0731], ["Ga", 0.1761, 0.4849, 0.9288], ["Ga", 0.9153, 0.0464, 0.0511], ["Ga", 0.986, 0.9993, 0.7623], ["O", 0.0783, 0.2923, 0.2888], ["O", 0.8415, 0.1005, 0.183], ["O", 0.8107, 0.5113, 0.0064], ["Ga", 0.9846, 0.7833, 0.5798], ["Ga", 0.7152, 0.783, 0.551], ["O", 0.2849, 0.8703, 0.5578], ["O", 0.6585, 0.6533, 0.494], ["O", 0.5253, 0.436, 0.164], ["O", 0.4792, 0.1942, 0.2473], ["O", 0.2133, 0.6129, 0.8335], ["O", 0.6696, 0.7865, 0.6996], ["O", 0.2242, 0.2696, 0.633], ["O", 0.6944, 0.9933, 0.6265], ["O", 0.395, 0.2935, 0.0885], ["Al", 0.353, 0.1593, 0.1505], ["Al", 0.3896, 0.1294, 0.9219], ["O", 0.0319, 0.5312, 0.2697], ["O", 0.6626, 0.2577, 0.0794], ["Ga", 0.5473, 0.734, 0.4056], ["O", 0.0496, 0.9192, 0.4762], ["Al", 0.3737, 0.4422, 0.1268], ["O", 0.4061, 0.7224, 0.4373], ["Al", 0.111, 0.5984, 0.5548], ["Al", 0.7119, 0.589, 0.3716], ["Ga", 0.8421, 0.2008, 0.8275], ["Al", 0.2277, 0.3179, 0.3064], ["O", 0.012, 0.7424, 0.9312], ["O", 0.8839, 0.1096, 0.7056], ["O", 0.3005, 0.3337, 0.426], ["O", 0.5231, 0.7872, 0.862], ["O", 0.2707, 0.1249, 0.0141], ["Al", 0.3113, 0.964, 0.4383], ["O", 0.1195, 0.0655, 0.6926], ["Ga", 0.3212, 0.6609, 0.0653], ["O", 0.5909, 0.6361, 0.0458], ["Ga", 0.5529, 0.0093, 0.1258], ["Al", 0.14, 0.0567, 0.9968], ["Ga", 0.1415, 0.5292, 0.1643]]}, "structure_after_r2scan": {"lattice_angstrom": [[12.116, -0.016, -0.281], [-0.016, 11.926, -0.062], [-0.281, -0.062, 11.874]], "sites_fractional": [["Al", 0.5306, 0.1035, 0.3567], ["O", 0.6898, 0.2297, 0.8135], ["O", 0.6261, 0.5744, 0.8123], ["O", 0.6171, 0.1166, 0.4796], ["Al", 0.5704, 0.6955, 0.7589], ["O", 0.0396, 0.7915, 0.2414], ["O", 0.7947, 0.2621, 0.5401], ["Al", 0.546, 0.5817, 0.171], ["O", 0.8341, 0.0547, 0.4281], ["Ga", 0.6497, 0.1429, 0.9289], ["Ga", 0.3155, 0.5897, 0.7267], ["O", 0.0503, 0.6957, 0.4561], ["O", 0.2456, 0.1805, 0.2443], ["Al", 0.5363, 0.287, 0.1423], ["O", 0.1754, 0.3546, 0.8382], ["Ga", 0.1592, 0.9424, 0.6087], ["O", 0.8515, 0.8346, 0.5461], ["O", 0.857, 0.9089, 0.8087], ["O", 0.2415, 0.6553, 0.6031], ["O", 0.6328, 0.9944, 0.8527], ["O", 0.0537, 0.1193, 0.1005], ["Al", 0.9779, 0.0479, 0.4369], ["O", 0.175, 0.9164, 0.0437], ["Ga", 0.3291, 0.9162, 0.031], ["O", 0.4017, 0.591, 0.1753], ["Al", 0.9379, 0.2971, 0.5301], ["O", 0.6773, 0.455, 0.3716], ["O", 0.73, 0.2292, 0.2956], ["Ga", 0.789, 0.2394, 0.1475], ["O", 0.2557, 0.4308, 0.2162], ["Al", 0.7191, 0.9257, 0.7573], ["Ga", 0.9768, 0.6689, 0.3181], ["O", 0.8127, 0.1246, 0.9678], ["Al", 0.9757, 0.3893, 0.279], ["Al", 0.1012, 0.8981, 0.3324], ["O", 0.3076, 0.5047, 0.0051], ["Ga", 0.0622, 0.6564, 0.8091], ["Al", 0.2573, 0.3919, 0.5479], ["O", 0.9356, 0.8913, 0.059], ["O", 0.3283, 0.442, 0.6837], ["Al", 0.5576, 0.9854, 0.5459], ["Ga", 0.0263, 0.3747, 0.7855], ["Ga", 0.709, 0.5811, 0.9401], ["O", 0.4346, 0.6821, 0.6884], ["O", 0.0225, 0.6467, 0.6589], ["Al", 0.1482, 0.1595, 0.5845], ["O", 0.2196, 0.0658, 0.5049], ["Al", 0.1008, 0.1528, 0.2368], ["O", 0.1433, 0.4688, 0.5068], ["Ga", 0.7506, 0.3352, 0.407], ["O", 0.0438, 0.0397, 0.3077], ["O", 0.055, 0.8664, 0.6945], ["O", 0.1688, 0.6668, 0.1035], ["O", 0.9017, 0.3431, 0.1519], ["Ga", 0.073, 0.8007, 0.0788], ["O", 0.6223, 0.0301, 0.2656], ["Ga", 0.4932, 0.9296, 0.8091], ["O", 0.3786, 0.2239, 0.8199], ["Al", 0.2895, 0.3158, 0.7587], ["O", 0.6063, 0.8647, 0.4676], ["O", 0.0253, 0.044, 0.9037], ["O", 0.9894, 0.3648, 0.6443], ["Al", 0.3528, 0.7445, 0.5704], ["O", 0.3853, 0.7796, 0.0261], ["Al", 0.7563, 0.0809, 0.3013], ["O", 0.9066, 0.3692, 0.4018], ["Ga", 0.7605, 0.1138, 0.5655], ["Al", 0.612, 0.7741, 0.9964], ["O", 0.0199, 0.1756, 0.5047], ["O", 0.4426, 0.016, 0.4319], ["O", 0.6026, 0.6564, 0.287], ["O", 0.4788, 0.9428, 0.6588], ["O", 0.9356, 0.3084, 0.8872], ["O", 0.8362, 0.6422, 0.329], ["O", 0.2394, 0.9093, 0.3274], ["O", 0.5157, 0.1151, 0.0034], ["O", 0.3961, 0.0074, 0.1461], ["O", 0.0822, 0.441, 0.0502], ["O", 0.0239, 0.5141, 0.8577], ["O", 0.7495, 0.7412, 0.9468], ["O", 0.3736, 0.9788, 0.8894], ["Ga", 0.9325, 0.4165, 0.0065], ["Ga", 0.8776, 0.8162, 0.9309], ["O", 0.6197, 0.8878, 0.0813], ["Ga", 0.1729, 0.4824, 0.9286], ["Ga", 0.9176, 0.0457, 0.0524], ["Ga", 0.9841, 0.0015, 0.7591], ["O", 0.086, 0.2925, 0.2923], ["O", 0.8389, 0.0916, 0.1825], ["O", 0.8168, 0.506, 0.0076], ["Ga", 0.9838, 0.782, 0.5755], ["Ga", 0.7148, 0.7894, 0.5562], ["O", 0.2829, 0.8729, 0.5615], ["O", 0.6628, 0.6555, 0.4968], ["O", 0.5278, 0.4331, 0.1616], ["O", 0.4808, 0.1927, 0.2474], ["O", 0.2142, 0.6155, 0.8368], ["O", 0.6703, 0.7898, 0.7044], ["O", 0.2214, 0.2738, 0.6306], ["O", 0.695, 0.9948, 0.6295], ["O", 0.3919, 0.2911, 0.0896], ["Al", 0.3518, 0.1568, 0.1516], ["Al", 0.3831, 0.1265, 0.9214], ["O", 0.0301, 0.5283, 0.2645], ["O", 0.6576, 0.2536, 0.0715], ["Ga", 0.5444, 0.7308, 0.4094], ["O", 0.046, 0.9189, 0.4759], ["Al", 0.3749, 0.4404, 0.1286], ["O", 0.4061, 0.7219, 0.4427], ["Al", 0.1139, 0.5999, 0.551], ["Al", 0.7139, 0.5934, 0.3731], ["Ga", 0.8358, 0.2, 0.8282], ["Al", 0.2348, 0.3189, 0.3094], ["O", 0.0143, 0.7423, 0.9283], ["O", 0.881, 0.1146, 0.7043], ["O", 0.3113, 0.3341, 0.4308], ["O", 0.5327, 0.7892, 0.8676], ["O", 0.2679, 0.1222, 0.0123], ["Al", 0.308, 0.9681, 0.4432], ["O", 0.1154, 0.0682, 0.6926], ["Ga", 0.3175, 0.6569, 0.0636], ["O", 0.6013, 0.6337, 0.0478], ["Ga", 0.5475, 0.0044, 0.1257], ["Al", 0.1365, 0.0569, 0.9987], ["Ga", 0.1429, 0.5268, 0.1673]]}, "run_times": ["r²SCAN and HSE06 on the channel's crystal in our DFT code (8 atoms): 44 s on 16 vCPUs (Intel Xeon).", "melt, quench and vibrations of the glass with PET-MAD, 6 runs (125 atoms): 2,563 to 3,198 s each on 4 vCPUs (AMD EPYC).", "r²SCAN relaxation of the glass in our DFT code, 6 runs (125 atoms): 83 to 258 s each on 16 vCPUs (AMD EPYC).", "levels of the glass in our DFT code, once with HSE06 and twice with dielectric-dependent PBE0, 6 runs (125 atoms): 264 to 330 s each on 16 vCPUs (AMD EPYC).", "melt and quench of the insulator on the channel with PET-MAD, 10 runs (254 atoms): 1,251 to 1,963 s each on 16 vCPUs (AMD EPYC).", "r²SCAN relaxation of the stack in our DFT code, 10 runs (254 atoms): 256 to 722 s each on 16 vCPUs (AMD EPYC, Intel Xeon)."]}